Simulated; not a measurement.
{"formula": "SrHg2O2Cl2", "space_group": "P2_1/c", "property": "point defect", "of": {"defect": "Sr vacancy"}, "method": {"name": "r²SCAN supercell at one k-point, searched from several starting structures in PBEsol, corrected for its size, and set against HSE06's band edges", "program": "VASP 6.6.1, with our DFT code for the band edges and the permittivity, and pydefect 0.10.1 for the correction", "known_error": "This sort of defect wasn't checked systematically, but donors' levels deeper than 0.1 eV were 0.4 eV from measured ones on average, and anion vacancies' 0.6 eV, and localised holes were up to 0.8 eV too deep; formation energies were 0.5 eV off for Schottky and Frenkel pairs, nearly all in halides, and a like calculation of neutral oxygen vacancies was 0.8 eV off."}, "notes": ["Charges from +4 to −2 were calculated, in a supercell of 56 atoms whose images lie 10.9 Å apart. There, at one mean-value k-point, away from Γ, VASP relaxed 68 defect structures with PBEsol, and then, with r²SCAN, the best at each charge that the defect held. A relaxation stops, often at its first step in the second functional, once it is predicted to gain under 4 meV more in the first or 8 meV in the second, and that gain is counted. One that runs out of steps may have up to 50 meV left. The size correction (after Kumagai and Oba) uses a static permittivity of 9.7 to 10.9 by axis.", "At a charge of 0 or above, the vacancy's holes can bond the anions around it in many ways. So further starting structures brought those anions together, or moved one towards the empty site. The most promising new structures, if any, were also relaxed in r²SCAN, and count where it finds them clearly lower. A still lower one isn't ruled out.", "The remaining notes are on the crystal's structure and ground state.", "The gap in r²SCAN is typically 20 to 30% too narrow, by our tests."], "caution": "Some of these results are doubtful; see the notes after them.", "values": {"host_band_gap_eV": 3.08, "stable_charges": [2, 0, -1, -2], "further_charges_may_be_stable": true, "transition_levels": [{"charges": "+2/0", "above_valence_band_eV": 0.93, "below_conduction_band_eV": 2.15}, {"charges": "0/-1", "above_valence_band_eV": null, "below_conduction_band_eV": null}, {"charges": "-1/-2", "above_valence_band_eV": 1.43, "below_conduction_band_eV": 1.65, "kind": "hole localised at the defect"}], "formation_energy_with_fermi_level_at_valence_band_top_eV": {"+2": 2.26, "0": 4.12, "-1": 5.32, "-2": 6.75}, "formation_energy_with_fermi_level_in_mid_gap_eV": 3.67, "growth_for_these_energies": {"chemical_potentials_from_elements_at_0_K_eV": {"Sr": -5.72}, "in_equilibrium_with": ["elemental Hg", "solid SrCl₂ from the Materials Project", "solid HgCl from the Materials Project"]}, "opposite_growth": {"chemical_potentials_from_elements_at_0_K_eV": {"Sr": -5.7}, "in_equilibrium_with": ["elemental Hg", "solid SrCl₂ from the Materials Project", "solid Sr₂HgO₂Cl₂ (structure by analogy)"], "adds_to_formation_energy_eV": 0.02}, "unpaired_electrons": {"+2": 0, "0": 0, "-1": 1, "-2": 0}}, "structure": {"cell": {"a": 8.297, "b": 7.103, "c": 11.597, "beta": 122.32}, "sites": [["Sr", "4e", 0.1523, 0.1236, 0.3752], ["Hg", "4e", 0.233, 0.5629, 0.6051], ["Hg", "4e", 0.397, 0.6696, 0.3658], ["O", "4e", 0.1522, 0.6827, 0.7288], ["O", "4e", 0.3266, 0.0767, 0.9972], ["Cl", "4e", 0.0924, 0.1777, 0.6273], ["Cl", "4e", 0.4572, 0.6024, 0.1137]], "relaxed_in": "r²SCAN", "starting_structure": "a calculated one from the Materials Project"}, "ground_state": {"method": "r²SCAN", "program": "our DFT code", "energy_above_hull_meV_per_atom": 0, "magnetic_order": "none"}, "notes_on_the_results": {"notes": ["Aligned by the mean electrostatic potential, HSE06's valence-band top lies 0.58 eV below r²SCAN's, and its conduction-band bottom 0.34 eV above r²SCAN's, whose gap is 2.16 eV with the supercell's settings. These values leave out spin–orbit coupling, which narrows the ground state's gap by 0.03 eV. Unless it is said below, a deep level stays put while those edges move, so its depth changes by that edge's shift.", "The level (+2/0) is where those two charges cross, but the charge +1 may be stable between them, since its electron might trap itself in so polar a crystal, and no distortion that would trap it was calculated. The charge of 0 may not be stable at all, since the state at a charge of +1 may lie lower. The level (0/−1) isn't settled, since if the localised hole comes out too deep, it comes out too near the valence band. The crossing (0/−2) doesn't depend on that, and lies 1.31 eV above the valence-band top. At the level (−1/−2) the hole is localised on and around one Hg (one with 2 O neighbours). Its energy is taken from the orbital that it empties, in the distorted cell with that orbital filled, since r²SCAN would spread it out, and moves with the valence-band top from r²SCAN to HSE06. In our tests holes that spread this far over their neighbours came out 0.2 to 0.3 eV too deep in a cell of the usual size.", "At a charge of −2, its 3 nearest O (at first 2.54 to 2.76 Å away) move by 0.1 to 0.3 Å outwards, and its 3 nearest Cl (at first 2.94 to 3.02 Å away) move about 0.1 Å outwards. At a charge of 0, one Cl atom nearby moves 2.3 Å towards the site, and then has 1 O at 1.69 Å. At a charge of +2, one Cl atom nearby moves 3.5 Å, into the empty site, and then has 2 O at 1.59 to 1.63 Å. At a charge of −1 the defect has the localised hole. 30% of its orbital is on one Hg, with 37% in all on two Cl and 22% in all on two O nearby. The Hg's 2 bonds to O, of 2.07 to 2.10 Å, hardly change. At one Cl, the angle between its two bonds opens from 153° to 165°.", "By these energies the crystal can't form from Cl₂ and O₂ at 1000 K and 1 bar (−1.20 eV for Cl and −1.10 eV for O), so the growth that needs the least of those gases is taken, whether or not it is the best.", "The following capture's numbers are only for information, and aren't settled, since the carrier is loosely trapped, and in GaN such a one's emission came out 0.8 eV too low. At a charge of −1 the defect can capture an electron from the conduction-band bottom, which frees 1.65 eV. The atoms then move, by 5.2 amu^½ Å in mass-weighted distance, and give 0.82 eV to phonons, so the emission peaks at 0.83 eV. Of that relaxation, 0.25 eV is the correction for the cell's size, mostly for the ions' polarisation beyond it. The motion and its forces are only those within the cell. By the forces that set off that motion, the phonons' mean energy is 33 meV, and so the Huang–Rhys factor is 25. That makes the band 0.39 eV wide at half its height in the cold, and 0.52 eV at 300 K. The two states' parabolas cross 0.21 eV up, which is the classical barrier to capture without light. Any error in HSE06's gap passes into these energies.", "These further numbers aren't settled. A state at a charge of +1 isn't counted, since this method can't put a further, loosely held hole on the same footing as the trapped first one. If it is counted, then by r²SCAN's own states, at +4, +3, +2, +1, 0, −1 and −2, without the trapped one, the metastable (+2/+1) lies 1.18 eV above the valence-band top.", "With the Fermi level at the valence-band top, Hg on Sr's site and a distant vacancy of Hg together cost 0.6 eV less, so there this vacancy may turn into such a pair. By this method a hole also traps itself in the perfect crystal, by 0.36 eV, so no more than the rest of its depth binds it to the defect.", "These numbers aren't settled, and are only for information. Counted from the valence-band top, the runs put the level (0/−1) at 1.20 eV.", "The charge −1 is stable by only 0.12 eV, which is within this method's error, so it may not be stable at all. Only the nearest neighbours are listed, so longer bonds may be left out. HSE06 often makes so wide a gap too narrow, by a few tenths of an eV or, in the widest, by over 2 eV, so levels may lie further from one edge or both than is given, and one just inside the true gap may be missed. The edges' error also passes into the formation energies of charged states, and of those with a shallow or localised carrier."]}, "run_times": {"this_property": ["Our DFT code, r²SCAN single point (28 atoms, 18 k-points): 21 s on 4 vCPUs (Intel Xeon).", "Our DFT code, HSE06 single point with band energies (28 atoms, 18 k-points, bands at 1 k-point): 3.6 min on 32 vCPUs (Intel Xeon).", "Our DFT code, r²SCAN single point with band energies (28 atoms, 36 k-points, bands at 4 k-points): 13 s on 16 vCPUs (AMD EPYC).", "Our DFT code, r²SCAN DFPT Γ-point phonons, permittivity and Born charges with their ground state (28 atoms, 36 k-points, further k-points of its own for the field's response): 4.4 min on 16 vCPUs (Intel Xeon).", "pydefect, finite-size charge corrections, 61 runs: 2 to 4 s each on 4 vCPUs, summing to 2.2 min.", "Its runs, timed or not, include those on the perfect crystal, and any on an element, but not those behind its hull of competing phases."]}}